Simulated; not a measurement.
{"formula": "Sc4SbAs3", "space_group": "Cmmm", "property": "relaxed structure and formation energy", "method": {"name": "r²SCAN", "program": "dft", "known_error": "On compounds other than oxides and halides in our tests, it missed measured formation enthalpies by 0.06 eV per atom and volumes by 1.6% on average. Its competing phases and elements may have used any of our builds. Put on one zero, their energies agreed within 0.13 meV per atom in nine of ten, but about one magnetic run in fifty ended in another state."}, "notes": ["A learned potential took the relaxation's first steps, and DFT finished it. No distortion of lower symmetry was looked for, except any that an order of spins or orbitals brings, so the crystal may be unstable against one.", "The values with spin–orbit coupling rest on a further run, with no atom moved. All the others leave it out.", "The hull is built from a list of measured and predicted phases of these elements, in the same method. Most of those were relaxed by a learned potential and then loosely by DFT, which in a few left the potential's cell as it was.", "In our tests the cohesive energies of 22 transition metals missed by 0.4 eV per atom on average, and a compound carries its elements' errors in proportion.", "The states at the Fermi level are averaged over about 0.1 eV.", "A label such as Sc1 counts that element's sites, in the structure's order.", "Our list of phases has no other structure of this formula, so none was compared."], "structure": {"cell": {"a": 7.903, "b": 11.162, "c": 3.936}, "sites": [["Sc", "4g", 0.2369, 0, 0], ["Sc", "4j", 0, 0.2437, 0.5], ["Sb", "2c", 0.5, 0, 0.5], ["As", "2d", 0, 0, 0.5], ["As", "4e", 0.25, 0.25, 0]], "relaxed_in": "r²SCAN", "before_relaxation": {"source": "a calculated one from the Alexandria database", "space_group": "Cmmm", "cell": {"a": 7.938, "b": 11.183, "c": 3.935}, "sites": [["Sc", "4g", 0.2363, 0, 0], ["Sc", "4j", 0, 0.2435, 0.5], ["Sb", "2c", 0.5, 0, 0.5], ["As", "2d", 0, 0, 0.5], ["As", "4e", 0.25, 0.25, 0]]}}, "values": {"formation_energy_eV_per_atom": -1.446, "energy_above_hull_meV_per_atom": 29, "cohesive_energy_eV_per_atom": 4.85, "band_gap_eV": 0.0, "states_at_fermi_level_per_eV_per_atom": 0.12, "unenhanced_sommerfeld_coefficient_mJ_per_K2_per_mol_of_atoms": 0.28, "density_g_per_cm3": 5.03, "volume_Å3_per_atom": 21.7, "magnetic_order": "none", "formation_energy_with_spin_orbit_eV_per_atom": -1.448, "band_gap_with_spin_orbit_eV": 0.0, "states_at_fermi_level_with_spin_orbit_per_eV_per_atom": 0.12, "dimensions_of_bonding": 3, "is_polar": false, "nearest_neighbours_Å": {"Sc–As": 2.72, "Sc–Sb": 2.86}, "neighbours": {"Sc1": "4 As (2 at 2.72 and 2 at 2.79 Å) and 2 Sb at 2.86 Å [ScAs₄, with angles of 91, 93 and 176°]", "Sc2": "5 As (1 at 2.72 and 4 at 2.79 Å) and 1 Sb at 2.86 Å", "Sb": "6 Sc at 2.86 Å [octahedron, angles 87 to 93°]", "As1": "6 Sc at 2.72 Å", "As2": "6 Sc at 2.79 Å"}, "shortest_distances_of_other_pairs_Å": {"Sc–Sc": 3.74, "Sb–Sb": 3.94}, "lowest_mixture_of_other_formulas": [{"formula": "ScAs", "space_group": "Fm-3m", "share_of_atoms": 0.75, "formation_energy_eV_per_atom": -1.593, "structure_is_from": "the Materials Project"}, {"formula": "ScSb", "space_group": "Fm-3m", "share_of_atoms": 0.25, "formation_energy_eV_per_atom": -1.121, "structure_is_from": "the Materials Project"}], "energy_above_that_mixture_meV_per_atom": 29}, "notes_on_the_results": {"notes": ["Through its 4 As, Sc1 shares edges with 5 Sc, and corners with 10 Sc (Sc–As–Sc 93 to 180°). Through its 5 As, Sc2 shares edges with 8 Sc, and corners with 9 Sc (Sc–As–Sc 93 to 180°). That count leaves out Sb.", "The formation energy is relative to hcp Sc (ferromagnetic in r²SCAN, unlike the real metal; the moments lower that metal by about 40 meV per Sc atom), rhombohedral Sb and black As (not its usual form).", "No lower state came from starting with parallel spins.", "Its electrons could fill whole bands, but these overlap the next by at least 1.27 eV."]}, "run_times": {"relaxation_and_ground_state": ["The learned potential PET-MAD, first guess at the structure, which DFT may not use (8 atoms): 14 s on 4 vCPUs (AMD EPYC).", "r²SCAN single point, 5 runs (8 atoms): from 10 s (225 k-points, light settings) to 20 s (540 k-points) on 4 vCPUs (AMD EPYC), summing to 73 s.", "r²SCAN relaxation (8 atoms, 240 k-points, 4 steps): 12 s on 16 vCPUs (AMD EPYC).", "r²SCAN single point with band energies (8 atoms, 250 k-points, bands at 198 k-points): 9 s on 16 vCPUs (AMD EPYC).", "r²SCAN single point with density of states (8 atoms, 128 k-points, 1,024-point k-mesh for the density of states): 6 s on 16 vCPUs (AMD EPYC).", "r²SCAN+SOC single point with density of states (8 atoms, 128 k-points, 1,024-point k-mesh for the density of states): 23 s on 16 vCPUs (AMD EPYC).", "Together these used 19 vCPU-minutes."]}}